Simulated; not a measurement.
{"formula": "CsYZnSe3", "space_group": "Cmcm", "property": "relaxed structure and ground state", "method": {"name": "SCAN", "program": "VASP 6.6.1", "in_general": "The crystal is relaxed with density functional theory in VASP, a plane-wave PAW code, using SCAN, a meta-GGA functional, with spin. DFT starts from a learned potential's guess (PET-MAD or PET-OMat) where that lies near the starting structure, and from the starting structure too where the guess goes far. A few collinear magnetic orders are tried wherever a moment survives, and the relaxation keeps the starting symmetry unless such an order lowers it. All this is at 0 K, for perfectly ordered crystals, without zero-point energy, spin–orbit coupling, a Hubbard U or long-range dispersion forces. VASP gives the energies, forces and stresses, and our own optimiser moves the atoms and the cell, with the stress corrected for the finite cutoff."}, "structure": {"cell": {"a": 4.147, "b": 16.019, "c": 10.948}, "sites": [["Cs", "4c", 0, 0.2578, 0.25], ["Y", "4a", 0, 0, 0], ["Zn", "4c", 0, 0.5388, 0.25], ["Se", "4c", 0, 0.9457, 0.25], ["Se", "8f", 0, 0.3833, 0.5602]], "relaxed_in": "SCAN", "starting_structure": "a measured one from the Crystallography Open Database", "before_relaxation": {"space_group": "Cmcm", "cell": {"a": 4.141, "b": 15.814, "c": 10.928}, "sites": [["Cs", "4c", 0, 0.259, 0.25], ["Y", "4a", 0, 0, 0], ["Zn", "4c", 0, 0.5406, 0.25], ["Se", "4c", 0, 0.9456, 0.25], ["Se", "8f", 0, 0.3813, 0.5578]]}}, "values": {"volume_Å3_per_atom": 30.3, "density_g_per_cm3": 4.79, "formation_energy_eV_per_atom": -1.621, "band_gap_eV": 2.61, "least_direct_gap_eV": 2.61, "magnetic_order": "none"}, "measured": ["Measured at 153 K: a = 4.141 Å, b = 15.814 Å and c = 10.928 Å (Mitchell et al., Inorganic Chemistry, 2002; COD 4317677). The relaxed volume is 1.6% larger. In the measured cell, the relaxed fractional coordinates put every atom within 0.05 Å of its measured place."], "notes_on_the_results": {"notes": ["Relaxed CsYZnSe₃: space group Cmcm, 12 atoms in the primitive cell, 30.30 Å³ per atom, 4.79 g/cm³", "Neighbours: Cs has 8 Se (2 at 3.65, 4 at 3.71 and 2 at 3.95 Å). Y has 6 Se at 2.87 Å [YSe₆ octahedron]. Zn has 4 Se (2 at 2.42 and 2 at 2.55 Å) [ZnSe₄ tetrahedron, angles 107 to 118°]. Se1 has 2 Zn at 2.55 Å (109° apart), 2 Y at 2.87 Å and 2 Cs at 3.65 Å. Se2 has 1 Zn at 2.42 Å, 2 Y at 2.87 Å and 3 Cs (2 at 3.71 and 1 at 3.95 Å). The shortest Y–Zn distance is 3.49 Å.", "Formation energy: −1.621 eV per atom, from bcc Cs (space group Im-3m), hcp Y (space group P6_3/mmc, ferromagnetic in SCAN, unlike the real metal), hcp Zn (space group P6_3/mmc) and trigonal Se (space group P3_121).", "Magnetism: no moments survive from a start with parallel spins.", "Band gap (SCAN): 2.61 eV, direct, at Γ."]}, "run_times": {"this_calculation": ["VASP, SCAN single point (12 atoms, 20 k-points, spin-polarised, light settings): 9.2 min on 4 vCPUs (Intel Xeon).", "VASP, SCAN single point (12 atoms, 81 k-points): 3.3 min on 16 vCPUs (AMD EPYC).", "The learned potential PET-OMat, finite-difference Hessian to precondition DFT's relaxation (12 atoms): 13 s on 4 vCPUs (AMD EPYC).", "VASP, SCAN relaxation (12 atoms, 20 k-points, 3 steps): 14 min on 16 vCPUs (AMD EPYC).", "VASP, SCAN single point with band energies (12 atoms, 48 k-points, bands at 57 k-points): 8.8 min on 16 vCPUs (AMD EPYC).", "Together these used 7.6 vCPU-hours."]}}